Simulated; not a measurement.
{"formula": "Sr2Co2O5", "space_group": "Cc", "property": "relaxed structure and ground state", "method": {"name": "B3LYP", "program": "dft", "in_general": "The crystal is relaxed with density functional theory in a plane-wave PAW code, using B3LYP, a hybrid functional that was fitted to molecules, with a fifth of exact exchange, with spin. DFT starts from a learned potential's guess (PET-MAD or PET-OMat) where that lies near the starting structure, and from the starting structure too where the guess goes far. A few collinear magnetic orders are tried wherever a moment survives, and the relaxation keeps the starting symmetry unless such an order lowers it. All this is at 0 K, for perfectly ordered crystals, without zero-point energy, spin–orbit coupling, a Hubbard U or long-range dispersion forces. Here r²SCAN relaxes each crystal first and searches its magnetic orders. B3LYP then relaxes it again on a coarser k-mesh, and its energy is corrected to the usual mesh by the change that r²SCAN shows between the two. In HSE06, where we tested it, that leaves an error of about 2 meV per atom in an insulator, and up to 20 in a metal. Where both functionals give a crystal no moments and a gap of over 0.15 eV, and r²SCAN shows that the coarser mesh displaces its structure, that is corrected in the same way.", "caveats": ["The hcp Co that was compared keeps the crystal's symmetry. In our tests in HSE06, a state of its d orbitals with lower symmetry lay up to 0.11 eV per atom below that, though still above fcc Co."]}, "notes": ["The hcp Co that was compared keeps the crystal's symmetry. In our tests in HSE06, a state of its d orbitals with lower symmetry lay up to 0.11 eV per atom below that, though still above fcc Co."], "structure": {"cell": {"a": 16.864, "b": 5.674, "c": 5.508, "beta": 108.82}, "sites": [["Sr", "4a", 0, 0.2348, 0], ["Sr", "4a", 0.2241, 0.2629, 0.2236], ["Co", "4a", 0.1213, 0.2516, 0.6249], ["Co", "4a", 0.3602, 0.1881, 0.8283], ["O", "4a", 0.1056, 0.4768, 0.3749], ["O", "4a", 0.1197, 0.0187, 0.8548], ["O", "4a", 0.2514, 0.2942, 0.7659], ["O", "4a", 0.3604, 0.1146, 0.487], ["O", "4a", 0.4619, 0.3053, 0.9873]], "relaxed_in": "B3LYP", "starting_structure": "a measured one from the Crystallography Open Database", "before_relaxation": {"space_group": "Ima2", "cell": {"a": 15.778, "b": 5.574, "c": 5.47}, "sites": [["Sr", "8c", 0.1116, 0.0102, 0], ["Co", "4a", 0, 0, 0.496], ["Co", "4b", 0.25, 0.563, 0.02], ["O", "4b", 0.25, 0.6284, 0.372], ["O", "8c", 0.0055, 0.7456, 0.249], ["O", "8c", 0.1425, 0.0376, 0.504]]}}, "values": {"volume_Å3_per_atom": 13.86, "density_g_per_cm3": 4.97, "formation_energy_eV_per_atom": -2.179, "band_gap_eV": 2.76, "least_direct_gap_eV": 2.78, "magnetic_order": "antiferromagnetic", "net_spin_moment_μB_per_formula_unit": 0.0, "largest_atomic_spin_moment_μB": 2.82}, "measured": ["Measured at an unlisted temperature, in space group Ima2: a = 15.778 Å, b = 5.574 Å and c = 5.470 Å (Solid State Sciences 10, 1924, 2008; COD 1528661). The relaxed volume is 3.7% larger. The relaxed crystal is less symmetric than the measured one: its cell's shape differs by strains of up to 0.6%, and its atoms are displaced by up to 0.20 Å."], "notes_on_the_results": {"notes": ["Relaxed Sr₂Co₂O₅: space group Cc, 18 atoms in the primitive cell, 13.86 Å³ per atom, 4.97 g/cm³", "The crystal began in space group Ima2 with 18 atoms in the primitive cell, and lost some of that symmetry.", "Neighbours: Sr1 and Sr2 have 8 O at 2.44 to 2.96 Å [more O from 3.19 Å]. Co1 has 6 O (2 at 1.83 to 1.84, 3 at 2.09 to 2.14 and 1 at 2.57 Å, the nearest two 171° apart) [CoO₆ octahedron, uneven bonds, angles 82 to 97°]. Co2 has 4 O (1 at 1.78, 1 at 1.85 and 2 at 1.93 Å) [CoO₄ tetrahedron, angles 102 to 135°]. O1 and O2 have 2 Co (1 at 1.83 to 1.84 and 1 at 2.13 to 2.14 Å) (165 to 179° apart) and 4 Sr at 2.61 to 2.72 Å. O3 has 2 Co at 1.85 and 2.09 Å (153° apart) and 3 Sr (1 at 2.55, 1 at 2.71 and 1 at 2.88 Å). O4 has 2 Co at 1.93 Å (129° apart) and 2 Sr at 2.44 and 2.48 Å. O5 has 2 Co at 1.78 and 2.57 Å and 3 Sr (1 at 2.52, 1 at 2.70 and 1 at 2.96 Å). The shortest Sr–Co distance is 3.19 Å, Co–Co 3.48 Å and Sr–Sr 3.58 Å.", "Formation energy: −2.179 eV per atom, from fcc Sr (space group Fm-3m), ferromagnetic fcc Co (space group Fm-3m; B3LYP puts this form 191 meV per atom lower than hcp Co) and O₂ molecules.", "Magnetism: antiferromagnetic, with no net moment. Spins are opposed in all of the Co2–Co2 pairs at 3.48 Å and in all of the Co1–Co2 pairs at 3.83 Å. The spins form (001) layers 1.1 to 1.5 Å apart, two up and two down. The pairs that O bridges at over 140° are Co–O–Co at 3.83 to 3.97 Å (153 to 179°), all opposed. The moments within atomic spheres, whose radii are about 0.4 of each atom's shortest bond and so grow with it, are Co1 ±2.82, Co2 ±2.73, O2 ±0.16, O1 ±0.16, O3 ±0.10, O5 ±0.32 μB. r²SCAN searched the magnetic orders from 17 collinear starts, and its best with opposed spins was then relaxed in B3LYP, as were parallel spins. In B3LYP it lies 218 meV per Co below them. Only one of the two has a gap, so they may differ in the state of their orbitals and not just in the coupling of their spins. Their moments differ in size, with 1.90 μB on an atom of Co for parallel spins and 2.73 for opposed, so they may differ in their spin state too. So that difference isn't given as the energy between orders. In r²SCAN itself, the best order with opposed spins lies 90 meV per Co below parallel spins. The parallel state has little or no gap there.", "r²SCAN had relaxed the crystal to 13.30 Å³ per atom.", "Band gap (B3LYP): 2.76 eV, indirect, from the zone-boundary point k = (0.5, 0.5, 0) to the zone-boundary point k = (1, 0, 0). The least direct gap is 2.78 eV, at the zone-boundary point k = (0.5, 0.5, 0). On this structure r²SCAN's gap is 0.58 eV, from the zone-boundary point k = (0.5, 0.5, 0) to Γ, and its least direct gap is 0.61 eV. Here k is in the reciprocal axes of the conventional cell."]}, "run_times": {"this_calculation": ["r²SCAN single point, 6 runs (18 atoms): from 22 s (32 k-points, spin-polarised) to 60 s (72 k-points, spin-polarised, light settings) on 4 vCPUs, summing to 4.2 min.", "r²SCAN single point, 25 runs (spin-polarised): from 12 s (18 atoms, 128 k-points, light settings) to 2.0 min (18 atoms, 120 k-points, light settings) on 16 vCPUs, summing to 16 min.", "r²SCAN relaxation, 4 runs (spin-polarised): from 22 s (18 atoms, 147 k-points, 5 steps) to 96 s (18 atoms, 120 k-points, 7 steps) on 16 vCPUs, summing to 3.7 min.", "B3LYP single point, 2 runs (18 atoms, 32 k-points, spin-polarised): 52 s to 3.5 min each on 16 vCPUs.", "PBEsol+U single point, 4 runs (18 atoms, spin-polarised): from 12 s (9 k-points) to 19 s (15 k-points) on 4 vCPUs (Intel Xeon), summing to 59 s.", "PBEsol+U search for the lowest filling of the orbitals, 2 runs (18 atoms, spin-polarised, light settings): 20 s (9 k-points) and 4.9 min (15 k-points) on 4 vCPUs (Intel Xeon).", "B3LYP single point, 3 runs (18 atoms, 32 k-points, spin-polarised): 5.5 to 14 min each on 16 vCPUs, summing to 32 min.", "B3LYP relaxation (18 atoms, 32 k-points, spin-polarised, 10 steps): 3.9 min on 16 vCPUs (AMD EPYC).", "B3LYP relaxation (18 atoms, 32 k-points, spin-polarised, 8 steps): 50 min on 16 vCPUs (Intel Xeon).", "r²SCAN single point with band energies, 2 runs (18 atoms, 147 k-points, spin-polarised): 73 s (bands at 119 k-points) and 1.9 min (bands at 276 k-points) on 16 vCPUs (Intel Xeon).", "B3LYP single point with band energies (18 atoms, 32 k-points, bands at 4 k-points, spin-polarised): 3.9 min on 16 vCPUs (Intel Xeon).", "Together these used 32 vCPU-hours."]}}